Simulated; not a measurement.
{"formula": "Ba2Pd4PtBi3", "space_group": "P-4m2", "property": "orbital make-up of the electronic states", "method": {"name": "r²SCAN+rVV10, with Löwdin's projections of the states", "program": "our DFT code", "known_error": "In our tests on 61 crystals, our DFT code and VASP agreed within 0.05 eV on a centre and 1 point on a share nine times in ten, but another choice of orbitals often changes a share by 10 to 60% of itself, and typically moves a centre by 0.1 eV, or by 0.3 for an early metal's d and 0.7 for a metal's p."}, "notes": ["Our DFT code projects the states on free atoms' orbitals, made orthogonal by Löwdin's method, and our own script averages over energy, so counts and shares are approximate.", "A shell's centre is the mean energy of the middle 80% of its filled states, over all its element's atoms, and its marks are the means around their 10% and 90% points. Its count includes its share of the bonds, so a formally empty shell has one too.", "Energies are from the Fermi level, and states are counted down to −12 eV, or −17 for Ba 5p, Bi 6s and Bi 6p. A shell may have gaps between its marks, so its centre is a mean and needn't be a level. Weight in a distant band can pull a mark far out, and the centre too.", "Densities of states are of both spins, and are converged to about 5%, except beside narrow peaks and in dips. Those at the Fermi level are averaged over about 0.1 eV, so beside a steep edge they take in its tail.", "The rest of the states lies in shells that aren't named, such as most elements' outer s, or in no orbital, as between the atoms. Most metals' empty p shells aren't projected on, so their neighbours' counts and shares take in part of that weight.", "The empty d shell of Ba is projected on for the shares, and not for the counts.", "The d shell of Ba is wide enough to take in part of the neighbours' states, so its weight at the Fermi level can be too high.", "These states are calculated without spin–orbit coupling, which would split Ba 5p, Bi 6p and Pt 5d."], "structure": {"cell": {"a": 4.732, "c": 10.966}, "sites": [["Ba", "2g", 0, 0.5, 0.2599], ["Pd", "1a", 0, 0, 0], ["Pd", "1b", 0.5, 0.5, 0], ["Pd", "2g", 0, 0.5, 0.6242], ["Pt", "1c", 0.5, 0.5, 0.5], ["Bi", "1d", 0, 0, 0.5], ["Bi", "2g", 0, 0.5, 0.8735]], "relaxed_in": "r²SCAN+rVV10", "starting_structure": "a calculated one from the Alexandria database"}, "values": {"filled_shells": {"Ba 5p": {"electrons_per_atom": 6.0, "centre_eV": -13.44, "lower_mark_eV": -13.7, "upper_mark_eV": -12.6}, "Pd 4d": {"electrons_per_atom": 9.4, "centre_eV": -2.92, "lower_mark_eV": -4.2, "upper_mark_eV": -1.3}, "Pt 5d": {"electrons_per_atom": 9.3, "centre_eV": -2.13, "lower_mark_eV": -3.8, "upper_mark_eV": -0.6}, "Bi 6s": {"electrons_per_atom": 1.7, "centre_eV": -11.24, "lower_mark_eV": -12.1, "upper_mark_eV": -6.6}, "Bi 6p": {"electrons_per_atom": 3.6, "centre_eV": -2.99, "lower_mark_eV": -4.9, "upper_mark_eV": -0.4}}, "states_at_the_fermi_level_per_eV_per_atom": 0.57, "mean_states_per_eV_per_atom_in_ranges_from_the_fermi_level": {"−1.5 to 0 eV": 0.87, "−0.3 to 0 eV": 0.67, "0 to 0.3 eV": 0.53, "0 to 1.5 eV": 0.38}, "shares_at_the_fermi_level_percent": {"Bi 6p": 34, "Pd 4d": 27, "Ba 5d": 15, "Pt 5d": 13, "Bi 6s": 2, "the rest": 9}, "states_at_the_fermi_level_per_eV_per_atom_of_its_element": {"Ba 5d": 0.42, "Pd 4d": 0.38, "Pt 5d": 0.73, "Bi 6s": 0.037, "Bi 6p": 0.65}}, "ground_state": {"method": "r²SCAN+rVV10", "program": "our DFT code", "energy_above_hull_meV_per_atom": 78, "magnetic_order": "none"}, "notes_on_the_results": {"notes": ["Within 1.5 eV of the Fermi level the density of states, per eV and atom and averaged over about 0.1 eV, is highest (1.22) at −1.35 eV. Within 1.5 eV of the Fermi level it is lowest (0.26) at the upper end of that range."]}, "run_times": {"this_property": ["Our DFT code, r²SCAN+rVV10 single point with density of states, 2 runs (10 atoms, 256 k-points, 1,176-point k-mesh for the density of states): 32 s to 1.8 min each on 16 vCPUs.", "Of these, the runs added for the analysis of the shells (methods run: r²SCAN+rVV10) used 8.5 vCPU-minutes.", "Of these, the runs added for the analysis of the Fermi level (methods run: r²SCAN+rVV10) used 29 vCPU-minutes.", "A calculation may also rest on runs that weren't added for it."]}}